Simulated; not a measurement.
{"fragment": "NiCp", "formula": "NiC5H5", "covered_by": "Al*, 20 in the cell, or 12.2 a nm²", "abbreviations": {"Cp": "cyclopentadienyl, C5H5"}, "face": "NiAl(110)", "about": "Part of a network of reactions for the thermal atomic layer deposition of NiAl on itself. The slab was cut from the crystal at rev-vdW-DF2's lattice (a = 2.881 Å), and is 6.2 Å thick, with its lowest 50% of atoms held and Al and Ni outermost. In rev-vdW-DF2 it had the lowest surface energy of 8 endings of 5 low-index faces that aren't polar, each in its smallest cell, at chemical potentials midway between those of the film's equilibria with its two neighbouring solids. In rev-vdW-DF2's tests of this slab with Cl, CO and an adatom, a finer k-mesh than the energies' moved an energy of adsorption by up to 0.02 eV (1.2%), a wider cell (where the site was the same) by 0.01 eV (1.1%), and more held layers by 0.04 eV (2.9%), where the percentages are of those energies' mean size.", "method": "Plane-wave PAW DFT in our DFT code. rev-vdW-DF2 made the structures and vibrations, from starts that learned potentials proposed, and r²SCAN+rVV10, optB88-vdW and RPBE are single points on those structures. optB88-vdW is close kin to rev-vdW-DF2, so their agreement shows little. RPBE has no dispersion, so it binds large fragments too weakly, to the slab and to each other. A star marks what is adsorbed. Energies are electronic, with no zero-point energy unless they say so. PET-MAD ran with D3 dispersion. The slab is Al56Ni56, with its lowest 56 atoms held, in a cell of 1.64 nm² by 25 Å, with a dipole correction. Its k-mesh is 2×2 shifted for structures and 3×3 for energies, which are extrapolated from a Gaussian smearing of 0.2 eV. Each energy had a search for lower electronic states. rev-vdW-DF2's also tested for a magnet, and the other methods have spin only where it found one. In a bond or a structure the slab's atoms are marked (s) and the layer's (l), and z is from the slab's highest atom under the layer alone. Atoms count as bonded within 1.22 times the sum of their covalent radii plus 0.1 Å, and hollows of different stacking aren't told apart. Wavenumbers are with the slab held still, so by the reduced mass the stretch of a bond to one of its atoms is too low, by up to about half where that atom is much the lighter. The layer is held still too, so the stretch of a heavy atom's bond to one of its light atoms can be several times too low. The layer serves as the surface. Its atoms stay near their places in the lowest arrangement found in which all touch the slab, and none of the slab's moves by over about 1.8 Å. Each energy is taken against that layer alone. Whatever the equation names is added to the whole layer. Whether such a layer would form, or last at a process's temperature, isn't tested here.", "the_layer_alone_in_rev-vdW-DF2": {"copies_by_their_bonds": {"Al to 1 Al and 2 Ni": 10, "Al to 2 Al and 1 Ni": 6, "Al to 2 Al and 2 Ni": 4}, "contacts_of_bonding_length_between_copies": {"Al–Al": 47}}, "known_errors": ["Against 9 binding energies of H, O and small molecules on Ru, Rh and Ir, derived from measurements, the mean absolute error was 0.33 eV (29% of the mean size) in rev-vdW-DF2, 0.49 (43%) in r²SCAN+rVV10, 0.33 (29%) in optB88-vdW and 0.29 (25%) in RPBE. In rev-vdW-DF2, all of them were too strong. RPBE's error is mostly that of NH₃ and two alkanes, which it binds too weakly or not at all. In rev-vdW-DF2, 7 differences between them of over 0.2 eV (0.61 on average) were 25% off, and 100% had the right sign. So rev-vdW-DF2 missed our pass mark (0.2 eV and 25%, with differences under 50% off and 85% right in sign). Trends between faces are barely tested. No measured case had a halogen, a precursor or a large ligand, or was on Mo or a compound.", "In all 26 whole reactions that were checked against tabulated enthalpies (of metal halides, carbonyls and RuO₄), all four methods put the way from the gaseous precursor to the film too far uphill, by a mean 1.6 to 1.9 eV a molecule (47% to 57% of the mean size). Their spread doesn't show this error, and how it's shared among the steps is unknown.", "That check is of clean faces. Among spectators only two values were checked, water's binding among O on Ru and CO's barrier to burning among O on Rh (with 0.44 of a layer, against the measured 0.5), and the mean absolute error was 0.18 eV (20% of the mean size) in rev-vdW-DF2, 0.33 (37%) in r²SCAN+rVV10, 0.18 (21%) in optB88-vdW and 0.27 (30%) in RPBE. These are too few for a pass.", "A lower arrangement may exist. A fragment that is no step's reactant has seldom had such a start.", "Of 161 random states and tops on covered faces, a search twice as long from another seed found one lower by over 0.1 eV for 29 (18%), by 1.12 eV at most, and only a higher one for 25. It found one for 1 of the 2 that had none.", "In 14 random cases with no spin in the narrower cells, VASP's r²SCAN+rVV10 gave the saddles' heights over their two ends within 0.008 eV of this program's on average (1.0% of their mean size), and 0.04 eV at worst."], "search": "The learned potential PET-MAD relaxed 112 starts, and then 96 changes to the lowest. Another learned potential relaxed the lowest again, with more starts. DFT relaxed 5 of the proposed structures.", "reaction": "Ni(solid) + 5 CH4(g) → Ni(Cp)* + 7.5 H2(g)", "its_energy_eV": {"covered": {"rev-vdW-DF2": 4.07, "r²SCAN+rVV10": 4.44, "optB88-vdW": 4.11, "RPBE": 5.66, "range": "1.59 eV, 35% of their mean size (0.37 eV without RPBE)", "signs": "agree"}, "clean": {"rev-vdW-DF2": 4.96, "r²SCAN+rVV10": 5.62, "optB88-vdW": 4.93, "RPBE": 6.16}}, "rise_from_the_clean_face_eV": {"rev-vdW-DF2": -0.89, "r²SCAN+rVV10": -1.18, "optB88-vdW": -0.81, "RPBE": -0.5, "range": "0.68 eV, 80% of their mean size (0.37 eV without RPBE)", "signs": "agree"}, "in_rev-vdW-DF2": {"bonded": "Ni to 6 Al and 1 Ni; C to 1 Al (×3)", "bonded_on_the_clean_face": "Ni to 2 Al and 2 Ni", "bonds_to_the_slab_Å": {"Ni1–Al(l)": [2.36, 2.41, 2.44, 2.46], "Ni1–Al(s)": [2.46, 2.58], "Ni1–Ni(s)": [2.77], "C2–Al(l)": [2.31], "C6–Al(l)": [2.12], "C8–Al(l)": [2.42]}, "own_bonds_Å": {"C2–C4": 1.41, "C4–C6": 1.42, "Ni1–C8": 2.25, "C6–C8": 1.48, "Ni1–C10": 2.18, "C2–C10": 1.47, "C8–C10": 1.44}, "bader_charge_e": -2.58, "bader_charges_e": {"Ni1": -1.71, "C2": -0.33, "C4": -0.05, "C6": -0.45, "C8": -0.21, "C10": -0.13}, "work_function_eV": {"the_layer_alone": 4.48, "with_it": 4.08}, "structure_Å": "Ni1 0.00 0.00 1.83; C2 -0.20 2.08 4.08; H3 0.53 2.79 4.47; C4 -1.59 2.28 4.05; H5 -2.08 3.24 4.15; C6 -2.25 1.04 3.82; H7 -3.27 0.84 4.14; C8 -1.20 0.00 3.74; H9 -1.40 -1.05 3.98; C10 0.07 0.64 3.91; H11 0.95 0.16 4.34; Al(s) 1.29 0.88 -0.22; Al(s) -1.10 -0.82 -0.21; Ni(s) -1.07 1.71 -0.05; Al(l) 0.27 2.39 1.84; Al(l) -2.34 0.70 1.73; Al(l) 2.32 -0.44 1.87; Al(l) -0.15 -2.46 1.81"}, "notes": ["Some of the clean face's values are from a cell of another width.", "Ni(Cp)* is bound differently on the clean face (Ni to 2 Al and 2 Ni), so the two faces' values are of unlike states."], "doubts": ["Some of these results are doubtful; see the notes after them."], "notes_on_the_results": {"doubts": ["In rev-vdW-DF2 1 of 5 starts of Ni(Cp)* didn't stay as they were. The lowest of those became Ni* + (Cp)*, 0.01 eV above the given state, which may be short-lived."]}, "run_times": ["a search for a fragment's layers with the learned potential PET-MAD (146 atoms): 3,855 s on 16 vCPUs (AMD EPYC).", "anneals by molecular dynamics, and relaxations with a learned potential, and not DFT (132 atoms): 59 s on one shared H100.", "relaxations with a learned potential, and not DFT, 2 runs (132 to 143 atoms): 1 to 27 s each on one shared H100.", "rev-vdW-DF2 relaxation of a slab in our DFT code, 10 runs (132 to 143 atoms): 71 to 2,598 s each on 16 vCPUs (AMD EPYC, Intel Xeon).", "rev-vdW-DF2 single point on a slab in our DFT code, with a search for lower electronic states, 5 runs (132 to 143 atoms): 46 to 991 s each on 16 vCPUs (AMD EPYC, Intel Xeon).", "a search for a fragment's poses with the learned potential PET-MAD (143 atoms): 941 s on 16 vCPUs (Intel Xeon).", "r²SCAN+rVV10 single point on a slab in our DFT code, with a search for lower electronic states, 2 runs (132 to 143 atoms): 335 to 473 s each on 16 vCPUs (AMD EPYC, Intel Xeon).", "optB88-vdW single point on a slab in our DFT code, with a search for lower electronic states, 2 runs (132 to 143 atoms): 102 to 178 s each on 16 vCPUs (AMD EPYC, Intel Xeon).", "RPBE single point on a slab in our DFT code, with a search for lower electronic states, 2 runs (132 to 143 atoms): 67 s each on 16 vCPUs (AMD EPYC).", "rev-vdW-DF2 force constants of an adsorbate by finite differences in our DFT code, 2 runs (143 atoms): 889 to 993 s each on 16 vCPUs (AMD EPYC)."]}